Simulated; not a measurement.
{"defect": "Hf in place of Si", "place": "2.7 Å into the Si from interface 2, the lower (001) face of Si under HfO₂", "stack": "HfO₂ on Si(001)", "series": ["Hf on the Si site of Si in a stack of HfO₂ on Si(001), by its depth at interface 2, the lower (001) face of Si under HfO₂"], "model": "The clean cell has 237 atoms and is 10.9 × 10.9 Å in the plane. It repeats 17 Å of Si and 14 Å of amorphous HfO₂, with no vacuum. The cell is a periodic stack of 17 Å of Si(001), at its own r²SCAN lattice in the plane, and 14 Å of amorphous HfO₂, of about 10.0 g/cm³. The channel's two faces have 24 Si–O and 4 Si–H bonds, and 2 Si–Si between their own atoms. The film has just enough oxygen to close every shell. The learned potentials NEP89 and PET-MAD melted the film and cooled it over about 160 ps, with restraints that kept the faces' chosen bonds, the layers and a small dipole, and kept it from crystallising. It was chosen from several such quenches for a clean gap and a weak field in the channel, in r²SCAN. r²SCAN made and undid 24 defects in it, to let it settle, and relaxed its atoms and its period. A real interface has many local structures, and this is only one model.", "method": "Plane-wave PAW DFT in our DFT code, with waves that fade out about a cutoff of 510 eV and end at 561, the one k-point (¼, ¼, ¼) and 0.01 eV of Gaussian smearing. The meta-GGA r²SCAN and the screened hybrid HSE06 each relaxed all the atoms, at a fixed lattice. The learned potential PET-MAD, which knows no charge, relaxed 46 starts near this site and proposed 12 forms. Rough neutral single points, and then the relaxed states' orbitals, suggested which charges could be stable with the Fermi level between about -0.3 and 1.4 eV on HSE06's scale below. No charge past ±4 was tried, nor past ±2 in a cell that differs from the clean one only by an O atom or an added H. r²SCAN relaxed the likeliest forms, and some that were built by rule, with the charge +2, +1, 0, −1, −2, −3 or −4. In each charge that it held, it also relaxed any new form among the lowest two that another learned potential found from those forms and 32 or more distortions. That search had two rounds, whose starts and forms are counted together, repeats included. The second had more and other distortions, and handed up to twice as many forms to r²SCAN. HSE06 relaxed the lowest of them and further starts, with the charge +2, +1, 0, −1 or −2. Each charge's lowest state was then solved again, in every functional, with a free spin and a search for lower electronic states. A charge counts only if it stays at the defect. Its periodic images are removed by this study's own solution of Komsa and Pasquarello's model, with a Gaussian charge and a fitted dipole between layers of calculated permittivity, lined up at the far atoms. As a check, HSE06 relaxed each state again in a cell of twice the area, without that search. A layer's band edges are calculated apart, in the same functional on a k-mesh, and lined up by the potential at its inner atoms. They are the bulk material's, and lack a thin layer's confinement, though a monolayer's are those of the lone sheet. A crystal's have r²SCAN's shift from spin–orbit coupling, which nothing else has, and a glass's lie in the tails of its bands. No energy has vibrations or temperature.", "known_errors": "Against 10 measured levels of dangling bonds at Si and SiC under SiO₂, HSE06 was 0.58 eV off on average (28% of the gap). That failed our check, as it did no better between like cases than predicting no change. On Si its +1/0 levels were on average 0.31 eV too low (28%), and its 0/−1 levels 0.13 eV too high (12%). On SiC those of a C adatom over a second-layer C, which may not be the measured centre, were 2.01 eV too high (62%). Against 46 measured levels of main-group defects in bulk crystals, placed in the middle of such stacks' channels, HSE06 gave a value for 43, and was 0.13 eV off on average (7% of the gap). That missed our marks, but beat predicting no change between like cases. Against 24 measured levels of transition metals placed likewise, HSE06 was 0.18 eV off on average (13% of the gap). That passed our check. Against 9 measured levels in insulators, which are less surely assigned, HSE06 gave a value for 7, and was 0.54 eV off on average (8% of the insulator's calculated gap), mostly too low. That missed our marks, but beat predicting no change between like cases. Against 36 measured valence offsets at insulators, HSE06 was 0.73 eV off on average (36% of their size), mostly too low. That missed our marks, but beat predicting no change between like cases. HSE06's isotropic hyperfine couplings were a median of 22% from 9 measured ones. That missed our marks, but beat predicting no change between like cases. This stack's HSE06 barrier for holes from Si into amorphous HfO₂, as a mean over its interfaces, is 0.20 eV (8%) under the median of 6 laboratories' measurements, which span 0.6 eV. This stack's HSE06 barrier for electrons from the valence edge of Si into amorphous HfO₂, as a mean over its interfaces, is 0.07 eV (2%) under one laboratory's measurement. A 4×4 k-mesh moved r²SCAN's formation energies of seven defects by up to 0.03 eV (about 1%) in a stack on Si that is 12 Å wide, and a Si vacancy's by 0.18 eV (about 5%) in one of 11 Å. The search for forms had one round unless the method says two, and it can miss a lower one, above all in a glass. After one round, a harder search put some charge over 0.1 eV lower in r²SCAN in 18 of 70 random defects, by 0.55 eV on average (19% of those formation energies) and up to 1.3. After two, a third round did so in 8 of 50 others, by 0.47 eV on average (23% of those formation energies) and up to 1.0. A state with fewer than two unpaired electrons had our DFT code's light search for lower electronic states, and its standard one lowered none of 180 such states. In 139 defects, VASP's r²SCAN levels on the same structures differed by 0.02 eV on average (0.8% of the first layer's HSE06 gap).", "notes": ["In HSE06 these atoms have left their sites in the clean stack, by up to 1.7 Å: in charge +2, Hf238. The energies and levels of such a charge include that rearrangement.", "In charge −1 the atoms ended in different forms in HSE06 and r²SCAN, so part of their difference is one of structure.", "A cell of twice the area moves HSE06's energy of charge +1 by +0.23 eV and 0 by +0.20 eV, so the values aren't converged to better than that.", "In charge +2 it lies 4.0 Å into the Si from interface 2, the lower (001) face of Si under HfO₂.", "At a level outside the gap of Si, one of the two charges would in time give its carrier to those bands. It stays at the defect here, since this thin cell's gap is wider or its own atoms hold it."], "conventions": "Edges, levels and orbitals count from each functional's own valence edge of Si, where that layer comes nearest to the defect. A formation energy has the Fermi level there, and exchanges atoms with hcp Hf and Si. A solid element has its r²SCAN structure, a dense k-mesh, and no spin unless it's Cr, Mn, Fe, Co or Ni. A hybrid's energy for a metal is a doubtful zero, as the program often warned there of an unstable state, and its search lowered Co and Ni by 0.1 to 0.3 eV an atom. Atoms keep their numbers in the clean stack. The near atoms' places count from the defect's centre, with z across the layers. Each is at its periodic image nearest that, so a bond may cross the cell's edge. An IAO charge is an atom's charge in our DFT code's intrinsic atomic orbitals. A distortion includes any shift of whole layers against each other, which so small a cell can exaggerate.", "the_site_in_the_clean_stack_in_HSE06": {"atoms": [{"atom": "Si22", "bonds_angstrom": ["Si 2.362", "Si 2.368", "Si 2.377", "Si 2.379"], "bond_angles_degrees": [106.4, 106.6, 109.6, 110.6, 111.3, 112.1], "iao_charge": 0.01}]}, "band_edges_eV": {"HSE06": {"Si": {"valence": 0.0, "conduction": 1.13}, "amorphous HfO₂": {"valence": -2.84, "conduction": 2.72}}, "HISS": {"Si": {"valence": 0.0, "conduction": 1.41}, "amorphous HfO₂": {"valence": -3.2, "conduction": 3.16}}, "TASK": {"Si": {"valence": 0.0, "conduction": 1.0}, "amorphous HfO₂": {"valence": -2.58, "conduction": 2.74}}, "r²SCAN": {"Si": {"valence": 0.0, "conduction": 0.76}, "amorphous HfO₂": {"valence": -2.31, "conduction": 2.13}}, "G₀W₀ from HSE06, in the bulk crystal, on HSE06's scale, with no like correction to the defect's levels": {"known_error": "G₀W₀'s edges aren't shown to be better than the hybrids'. It has no vertex terms or vibrations, its gap of Si is 1.41 eV, or 26% over the 1.12 measured at room temperature, and a start from r²SCAN made seven crystals' gaps 6 to 15% narrower.", "Si": {"valence": -0.55, "conduction": 0.86}}}, "lowest held charges as the Fermi level rises through the gap of Si": {"HSE06": ["0"], "HISS": ["+1", "0"], "TASK": ["0"], "r²SCAN": ["0"]}, "charge_transition_levels": [{"charges": "+2/+1", "eV": {"HSE06": -0.21, "HISS": -0.35, "TASK": -0.23, "r²SCAN": -0.4}, "against Si": {"under the valence edge": ["HSE06", "HISS", "TASK", "r²SCAN"]}, "in_HSE06": {"both_charges_can_be_the_lowest": true, "mass_weighted_distortion_angstrom_root_u": 24.1, "note": "The two charges differ in their bonds, so the distortion and any relaxation energy include that rebonding, which may have a barrier.", "from the edges of Si, eV": {"over_valence": -0.21, "under_conduction": 1.33}, "from the edges of amorphous HfO₂, eV": {"over_valence": 2.63, "under_conduction": 2.92}, "at the fixed atoms of charge +2": {"vertical_level_eV": 0.45, "relaxation_energy_eV": 0.66}, "eV in a cell of twice the area": -0.1}}, {"charges": "+1/0", "eV": {"HSE06": -0.07, "HISS": 0.04, "TASK": -0.34, "r²SCAN": -0.21}, "against Si": {"under the valence edge": ["HSE06", "TASK", "r²SCAN"], "in the gap": ["HISS"]}, "in_HSE06": {"both_charges_can_be_the_lowest": true, "mass_weighted_distortion_angstrom_root_u": 4.9, "from the edges of Si, eV": {"over_valence": -0.07, "under_conduction": 1.19}, "from the edges of amorphous HfO₂, eV": {"over_valence": 2.77, "under_conduction": 2.78}, "at the fixed atoms of charge +1": {"vertical_level_eV": 0.24, "relaxation_energy_eV": 0.31}, "eV in a cell of twice the area": -0.1}}, {"charges": "0/−1", "eV": {"HSE06": 1.34, "HISS": 1.64, "TASK": 1.15, "r²SCAN": 1.04}, "against Si": {"over the conduction edge": ["HSE06", "HISS", "TASK", "r²SCAN"]}, "in_HSE06": {"both_charges_can_be_the_lowest": true, "mass_weighted_distortion_angstrom_root_u": 12.6, "that without the shift of the whole Si against the rest": 11.2, "note": "The two charges differ in their bonds, so the distortion and any relaxation energy include that rebonding, which may have a barrier.", "from the edges of Si, eV": {"over_valence": 1.34, "under_conduction": -0.22}, "from the edges of amorphous HfO₂, eV": {"over_valence": 4.18, "under_conduction": 1.37}, "at the fixed atoms of charge −1": {"vertical_level_eV": 1.15, "relaxation_energy_eV": 0.19}, "eV in a cell of twice the area": 1.24}}], "U = E(q+1) + E(q−1) − 2E(q), in eV, by q": {"+1": {"HSE06": 0.14, "HISS": 0.38, "TASK": -0.11, "r²SCAN": 0.19}, "0": {"HSE06": 1.41, "HISS": 1.6, "TASK": 1.49, "r²SCAN": 1.25}}, "charge_states": [{"charge": "+2", "formation_energy_eV": {"HSE06": 2.33, "HISS": 2.37, "r²SCAN": 2.64}, "in_HSE06": {"net_spin_moment_mu_B": 0, "atoms": [{"atom": "Hf238", "bonds_angstrom": {"Si31": 2.581, "Si16": 2.607, "Si30": 2.644, "Si19": 2.71, "Si33": 2.737, "Si40": 2.78, "Si32": 3.077, "Si27": 3.116}, "iao_charge": 0.61}, {"atom": "O116", "bonds_angstrom": {"Si5": 1.629, "Si8": 1.658}, "bond_angles_degrees": [156.0], "iao_charge": -0.9, "iao_charge_in_the_clean_stack": -0.88}, {"atom": "Hf153", "bonds_angstrom": {"O181": 1.951, "O152": 2.027, "O204": 2.058, "O126": 2.058, "O133": 2.202, "O230": 2.72}, "iao_charge": 1.58, "iao_charge_in_the_clean_stack": 1.58}, {"atom": "O123", "bonds_angstrom": {"Si5": 1.615, "Hf169": 2.067}, "bond_angles_degrees": [148.1], "iao_charge": -0.87, "iao_charge_in_the_clean_stack": -0.88}, {"atom": "Hf211", "bonds_angstrom": {"O184": 1.97, "O181": 2.008, "O175": 2.023, "O131": 2.028, "O202": 2.082}, "iao_charge": 1.53, "iao_charge_in_the_clean_stack": 1.56}], "new_bonds_angstrom": {"Si16–Hf238": 2.61, "Si19–Hf238": 2.71, "Si27–Hf238": 3.12, "Si30–Hf238": 2.64, "Si31–Hf238": 2.58, "Si32–Hf238": 3.08, "Si33–Hf238": 2.74, "Si40–Hf238": 2.78}, "broken_bonds_angstrom": {"O116–Hf153": 2.86, "O123–Hf211": 3.79}, "largest_move_of_a_host_atom_angstrom": {"within 5 Å": 0.85, "beyond": 1.11}, "localised_orbitals": [{"eV": 0.38, "spin": "both", "filling": 0.0, "share_on_the_near_atoms": 0.66, "largest_shares": {"Si13": 0.16, "Hf238": 0.11, "Si33": 0.1, "Si30": 0.09}}, {"eV": 0.6, "spin": "both", "filling": 0.0, "share_on_the_near_atoms": 0.58, "largest_shares": {"Hf238": 0.23, "Si31": 0.05, "Si30": 0.05, "Si33": 0.04}}, {"eV": 0.85, "spin": "both", "filling": 0.0, "share_on_the_near_atoms": 0.67, "largest_shares": {"Hf238": 0.25, "Si33": 0.06, "Si30": 0.05, "Si16": 0.05}}], "included_correction_for_periodic_images_eV": 0.14, "near_atoms_angstrom": {"Si13": [-0.83, 1.55, -0.37], "Hf238": [1.1, -0.77, 1.21], "Si16": [1.62, -1.29, -1.29], "Si31": [-1.42, -1.05, 1.72], "Si30": [1.25, 1.84, 1.58], "Si5": [-2.06, 0.28, -2.01], "O116": [-1.16, -0.97, -2.56], "Si8": [-0.2, -2.31, -2.43], "Si23": [-2.64, -2.54, 0.42], "Si21": [-2.53, 2.89, 0.62], "Si19": [2.93, -2.58, 0.35], "Si40": [0.03, -2.41, 3.19], "Si12": [-3.79, -0.95, -0.88], "Si17": [2.89, 2.94, 0.34], "Si15": [-1.2, -3.86, -0.92], "Si33": [2.74, 0.34, 3.09], "Si37": [-2.7, 0.26, 3.18], "O123": [-2.35, 1.3, -3.22], "Si32": [1.5, -3.75, 1.87], "Si27": [4.16, -1.03, 1.69], "O126": [-0.19, -2.76, -3.97], "O152": [-0.61, 0.31, -5.34], "Hf153": [-1.23, -1.63, -5.34], "Hf169": [-1.92, 1.91, -5.15], "O181": [-3.1, -1.3, -4.9], "O230": [1.31, -1.28, -6.27], "O131": [-3.13, 1.07, -6.43], "O204": [-1.64, -3.39, -6.31], "Hf211": [-4.53, -0.29, -5.88], "O133": [-1.43, -0.98, -7.43], "O175": [4.73, 0.91, -5.97], "O202": [4.95, -1.8, -5.58], "O184": [-4.51, -0.72, -7.81]}}, "change of HSE06's formation energy in a cell of twice the area, eV": 0.12, "higher_forms_without_the_electronic_search": {"r²SCAN": [{"eV_higher": 0.42, "net_spin_moment_mu_B": 0, "new_bonds_angstrom": {"Si1–Hf238": 3.12, "Si6–Hf238": 3.0, "Si9–Hf238": 3.05, "Si13–Hf238": 2.57, "Si14–Hf238": 3.08, "Si16–Hf238": 2.62, "Si17–Hf238": 2.68, "Si30–Hf238": 2.54}, "broken_bonds_angstrom": {"O123–Hf211": 3.17}}, {"eV_higher": 0.64, "net_spin_moment_mu_B": 0, "new_bonds_angstrom": {"Si13–Hf238": 2.6, "Si21–Hf238": 2.72, "Si26–Hf238": 3.16, "Si29–Hf238": 3.13, "Si30–Hf238": 2.57, "Si31–Hf238": 2.57, "Si37–Hf238": 2.75, "Si38–Hf238": 2.73, "Si45–Hf238": 3.21}}]}}, {"charge": "+1", "formation_energy_eV": {"HSE06": 2.13, "HISS": 2.03, "r²SCAN": 2.24}, "in_HSE06": {"net_spin_moment_mu_B": 1, "atoms": [{"atom": "Hf238", "bonds_angstrom": {"O116": 2.205, "Si13": 2.623, "Si31": 2.629, "Si30": 2.684, "Si16": 2.723}, "iao_charge": 0.97}, {"atom": "Si16", "bonds_angstrom": {"Si19": 2.32, "Si1": 2.358, "Si8": 2.394, "Hf238": 2.723}, "bond_angles_degrees": [74.0, 91.4, 106.1, 114.6, 122.0, 123.5], "iao_charge": -0.28, "iao_charge_in_the_clean_stack": -0.18}, {"atom": "O116", "bonds_angstrom": {"Si8": 1.723, "Si5": 1.755, "Hf238": 2.205}, "bond_angles_degrees": [103.2, 107.7, 146.1], "iao_charge": -0.84, "iao_charge_in_the_clean_stack": -0.88}, {"atom": "Hf153", "bonds_angstrom": {"O181": 1.936, "O126": 2.013, "O152": 2.028, "O204": 2.041, "O133": 2.172, "O230": 2.739}, "iao_charge": 1.56, "iao_charge_in_the_clean_stack": 1.58}, {"atom": "O123", "bonds_angstrom": {"Si5": 1.614, "Hf169": 2.048}, "bond_angles_degrees": [153.8], "iao_charge": -0.86, "iao_charge_in_the_clean_stack": -0.88}, {"atom": "Hf211", "bonds_angstrom": {"O184": 1.977, "O181": 1.998, "O175": 2.027, "O131": 2.038, "O202": 2.084}, "iao_charge": 1.54, "iao_charge_in_the_clean_stack": 1.56}], "new_bonds_angstrom": {"Si13–Hf238": 2.62, "Si16–Hf238": 2.72, "Si30–Hf238": 2.68, "Si31–Hf238": 2.63, "O116–Hf238": 2.2}, "broken_bonds_angstrom": {"O116–Hf153": 3.74, "O123–Hf211": 3.38}, "largest_move_of_a_host_atom_angstrom": {"within 5 Å": 1.25, "beyond": 0.66}, "hirshfeld_spins": {"Si16": 0.3, "Hf238": 0.24, "Si11": 0.06, "Si20": 0.06}, "hyperfine_couplings_MHz": [{"atom": "Si16", "isotope": "Si-29", "isotropic": -69.5, "principal_values": [-156.2, -26.7, -25.7]}, {"atom": "Si11", "isotope": "Si-29", "isotropic": -28.9, "principal_values": [-43.0, -23.1, -20.7]}, {"atom": "Si20", "isotope": "Si-29", "isotropic": -20.1, "principal_values": [-39.8, -10.8, -9.8]}, {"atom": "Hf238", "isotope": "Hf-177", "isotropic": 9.0, "principal_values": [-10.4, 0.0, 37.4]}], "localised_orbitals": [{"eV": 0.21, "spin": "down", "filling": 0.0, "share_on_the_near_atoms": 0.7, "largest_shares": {"Si16": 0.29, "Hf238": 0.17, "Si13": 0.06, "Si11": 0.06}}, {"eV": 1.11, "spin": "up", "filling": 0.0, "share_on_the_near_atoms": 0.75, "largest_shares": {"Hf238": 0.36}}, {"eV": 1.22, "spin": "down", "filling": 0.0, "share_on_the_near_atoms": 0.72, "largest_shares": {"Hf238": 0.34, "Si8": 0.05}}], "included_correction_for_periodic_images_eV": 0.0, "near_atoms_angstrom": {"Hf238": [0.24, -0.04, -0.04], "O116": [-0.87, -0.66, -1.84], "Si13": [-1.32, 1.98, -0.64], "Si31": [-1.24, -1.09, 1.87], "Si30": [1.39, 1.59, 1.76], "Si16": [1.99, -1.64, -1.38], "Si5": [-2.28, 0.37, -1.98], "Si8": [-0.18, -2.19, -2.22], "Si23": [-2.61, -2.46, 0.57], "Si19": [2.85, -2.47, 0.61], "Si17": [2.79, 2.89, 0.38], "Si15": [-1.22, -3.78, -0.81], "Si12": [-3.84, -1.02, -0.81], "Si40": [0.09, -2.43, 3.25], "Si37": [-2.63, 0.29, 3.17], "Si33": [2.78, 0.32, 3.16], "Si21": [-2.76, 3.16, 0.68], "Si1": [3.44, -0.18, -2.54], "O123": [-2.51, 0.94, -3.48], "O126": [-0.39, -2.38, -3.79], "O152": [-0.61, 0.29, -5.41], "Hf153": [-1.27, -1.63, -5.43], "Hf169": [-1.92, 1.88, -5.19], "O181": [-3.16, -1.44, -5.04], "O230": [1.31, -1.29, -6.29], "O131": [-3.13, 1.05, -6.48], "O204": [-1.58, -3.42, -6.36], "Hf211": [-4.55, -0.28, -5.89], "O175": [4.71, 0.92, -5.99], "O202": [4.92, -1.79, -5.62], "O133": [-1.44, -0.98, -7.5], "O184": [-4.53, -0.7, -7.82]}}, "change of HSE06's formation energy in a cell of twice the area, eV": 0.23, "higher_forms_without_the_electronic_search": {"r²SCAN": [{"eV_higher": 0.28, "net_spin_moment_mu_B": 1, "new_bonds_angstrom": {"Si13–Hf238": 2.97, "Si16–Hf238": 2.59, "Si19–Hf238": 2.9, "Si30–Hf238": 2.56, "Si31–Hf238": 2.56, "Si33–Hf238": 2.95, "Si40–Hf238": 3.06}, "broken_bonds_angstrom": {"O123–Hf211": 3.56}}, {"eV_higher": 0.65, "net_spin_moment_mu_B": 1, "new_bonds_angstrom": {"Si13–Hf238": 2.59, "Si21–Hf238": 2.67, "Si26–Hf238": 3.08, "Si29–Hf238": 3.04, "Si30–Hf238": 2.57, "Si31–Hf238": 2.57, "Si37–Hf238": 2.71, "Si38–Hf238": 2.69, "Si45–Hf238": 3.1}}]}}, {"charge": "0", "formation_energy_eV": {"HSE06": 2.06, "HISS": 2.06, "r²SCAN": 2.03}, "in_HSE06": {"net_spin_moment_mu_B": 0, "atoms": [{"atom": "Hf238", "bonds_angstrom": {"O116": 2.248, "Si13": 2.57, "Si31": 2.605, "Si16": 2.611, "Si30": 2.703}, "iao_charge": 0.93}, {"atom": "O116", "bonds_angstrom": {"Si8": 1.728, "Si5": 1.73, "Hf238": 2.248}, "bond_angles_degrees": [101.3, 103.8, 152.2], "iao_charge": -0.86, "iao_charge_in_the_clean_stack": -0.88}, {"atom": "Hf153", "bonds_angstrom": {"O181": 1.941, "O126": 1.994, "O152": 2.032, "O204": 2.044, "O133": 2.193, "O230": 2.729}, "iao_charge": 1.56, "iao_charge_in_the_clean_stack": 1.58}, {"atom": "O123", "bonds_angstrom": {"Si5": 1.626, "Hf169": 2.045}, "bond_angles_degrees": [148.2], "iao_charge": -0.86, "iao_charge_in_the_clean_stack": -0.88}, {"atom": "Hf211", "bonds_angstrom": {"O184": 1.985, "O181": 1.991, "O175": 2.034, "O131": 2.048, "O202": 2.081}, "iao_charge": 1.54, "iao_charge_in_the_clean_stack": 1.56}], "new_bonds_angstrom": {"Si13–Hf238": 2.57, "Si16–Hf238": 2.61, "Si30–Hf238": 2.7, "Si31–Hf238": 2.6, "O116–Hf238": 2.25}, "broken_bonds_angstrom": {"O116–Hf153": 3.65, "O123–Hf211": 3.2}, "largest_move_of_a_host_atom_angstrom": {"within 5 Å": 1.14, "beyond": 0.55}, "included_correction_for_periodic_images_eV": -0.06, "near_atoms_angstrom": {"Hf238": [0.0, 0.0, 0.0], "O116": [-0.99, -0.67, -1.91], "Si13": [-1.37, 2.03, -0.77], "Si31": [-1.28, -1.15, 1.96], "Si16": [1.85, -1.35, -1.25], "Si30": [1.38, 1.55, 1.73], "Si8": [-0.14, -2.14, -2.23], "Si5": [-2.37, 0.36, -2.04], "Si23": [-2.63, -2.46, 0.56], "Si19": [2.83, -2.5, 0.51], "Si17": [2.78, 2.87, 0.36], "Si15": [-1.21, -3.74, -0.82], "Si12": [-3.88, -1.03, -0.81], "Si40": [0.09, -2.48, 3.26], "Si37": [-2.67, 0.27, 3.2], "Si33": [2.76, 0.29, 3.14], "Si21": [-2.77, 3.14, 0.64], "O126": [-0.37, -2.38, -3.8], "O123": [-2.63, 0.89, -3.55], "O152": [-0.61, 0.3, -5.39], "Hf153": [-1.25, -1.63, -5.42], "Hf169": [-1.92, 1.9, -5.19], "O181": [-3.15, -1.48, -5.08], "O230": [1.32, -1.27, -6.29], "O131": [-3.11, 1.07, -6.51], "O204": [-1.55, -3.41, -6.38], "Hf211": [-4.53, -0.26, -5.86], "O202": [4.94, -1.76, -5.62], "O175": [4.73, 0.94, -5.98], "O133": [-1.41, -0.95, -7.5], "O184": [-4.52, -0.68, -7.8]}}, "change of HSE06's formation energy in a cell of twice the area, eV": 0.2, "higher_forms_without_the_electronic_search": {"HSE06": [{"eV_higher": 0.17, "net_spin_moment_mu_B": 0, "new_bonds_angstrom": {"Si13–Hf238": 2.57, "Si16–Hf238": 2.61, "Si30–Hf238": 2.55, "Si31–Hf238": 2.8, "Hf179–O181": 2.61}}], "r²SCAN": [{"eV_higher": 0.04, "net_spin_moment_mu_B": 0, "new_bonds_angstrom": {"Si13–Hf238": 2.61, "Si16–Hf238": 2.61, "Si30–Hf238": 2.73, "Si31–Hf238": 2.6, "O116–Hf238": 2.3, "Hf179–O181": 2.44}, "broken_bonds_angstrom": {"O116–Hf153": 3.54, "O158–Hf215": 2.86}}, {"eV_higher": 0.32, "net_spin_moment_mu_B": 0, "new_bonds_angstrom": {"Si13–Hf238": 2.76, "Si16–Hf238": 2.59, "Si19–Hf238": 3.08, "Si30–Hf238": 2.53, "Si31–Hf238": 2.56}, "broken_bonds_angstrom": {"O123–Hf211": 3.29}}, {"eV_higher": 1.05, "net_spin_moment_mu_B": 0, "new_bonds_angstrom": {"Si5–Si8": 2.51, "Si13–Hf238": 2.6, "Si16–O116": 1.76, "Si30–Hf238": 2.64, "Si31–Hf238": 2.62, "O116–Hf238": 2.14, "Hf179–O181": 2.38}, "broken_bonds_angstrom": {"Si5–O116": 3.23, "Si8–Si16": 3.37, "O116–Hf153": 4.37}}]}}, {"charge": "−1", "formation_energy_eV": {"HSE06": 3.4, "HISS": 3.7, "r²SCAN": 3.07}, "in_HSE06": {"net_spin_moment_mu_B": 1, "atoms": [{"atom": "Hf238", "bonds_angstrom": {"O116": 2.331, "Si13": 2.6, "Si31": 2.618, "Si16": 2.621, "Si30": 2.722}, "iao_charge": 0.72}, {"atom": "O116", "bonds_angstrom": {"Si5": 1.712, "Si8": 1.722, "Hf238": 2.331}, "bond_angles_degrees": [99.7, 105.1, 150.9], "iao_charge": -0.86, "iao_charge_in_the_clean_stack": -0.88}, {"atom": "Hf153", "bonds_angstrom": {"O126": 1.973, "O181": 2.019, "O204": 2.021, "O152": 2.063, "O133": 2.169}, "iao_charge": 1.57, "iao_charge_in_the_clean_stack": 1.58}, {"atom": "O158", "bonds_angstrom": {"Hf169": 2.032, "Hf147": 2.202, "Hf143": 2.283}, "bond_angles_degrees": [100.8, 127.2, 131.0], "iao_charge": -0.83, "iao_charge_in_the_clean_stack": -0.84}, {"atom": "Hf215", "bonds_angstrom": {"O233": 1.94, "O151": 1.978, "O221": 2.002, "O161": 2.122, "O128": 2.291}, "iao_charge": 1.61, "iao_charge_in_the_clean_stack": 1.61}], "new_bonds_angstrom": {"Si13–Hf238": 2.6, "Si16–Hf238": 2.62, "Si30–Hf238": 2.72, "Si31–Hf238": 2.62, "O116–Hf238": 2.33, "Hf179–O181": 2.33}, "broken_bonds_angstrom": {"O116–Hf153": 3.47, "O158–Hf215": 2.88}, "largest_move_of_a_host_atom_angstrom": {"within 5 Å": 0.89, "beyond": 0.5}, "hirshfeld_spins": {"Hf238": 0.48}, "hyperfine_couplings_MHz": [{"atom": "Si5", "isotope": "Si-29", "isotropic": -83.9, "principal_values": [-86.0, -83.6, -81.9]}, {"atom": "Si8", "isotope": "Si-29", "isotropic": -74.2, "principal_values": [-79.5, -72.1, -70.9]}, {"atom": "Si13", "isotope": "Si-29", "isotropic": 27.5, "principal_values": [25.3, 26.5, 30.7]}, {"atom": "Si30", "isotope": "Si-29", "isotropic": 29.2, "principal_values": [27.7, 29.3, 30.5]}], "localised_orbitals": [{"eV": 1.16, "spin": "up", "filling": 1.0, "share_on_the_near_atoms": 0.79, "largest_shares": {"Hf238": 0.4, "Si8": 0.06}}], "included_correction_for_periodic_images_eV": 0.02, "near_atoms_angstrom": {"Hf238": [-0.15, 0.08, -0.12], "O116": [-1.13, -0.73, -2.08], "Si16": [1.71, -1.34, -1.31], "Si31": [-1.31, -1.11, 1.9], "Si30": [1.31, 1.51, 1.67], "Si13": [-1.65, 1.95, -1.12], "Si8": [-0.22, -2.17, -2.29], "Si5": [-2.58, 0.17, -2.25], "Si23": [-2.66, -2.49, 0.57], "Si19": [2.73, -2.47, 0.46], "Si17": [2.73, 2.86, 0.35], "Si15": [-1.23, -3.73, -0.82], "Si40": [0.03, -2.47, 3.22], "Si33": [2.71, 0.28, 3.11], "Si37": [-2.7, 0.26, 3.18], "Si12": [-3.96, -1.09, -0.78], "Si21": [-2.81, 3.08, 0.52], "O126": [-0.54, -2.49, -3.85], "O152": [-0.59, 0.21, -5.3], "Hf169": [-1.85, 1.85, -5.1], "Hf153": [-1.43, -1.66, -5.41], "O181": [-3.43, -1.96, -5.48], "O158": [-2.71, 3.67, -5.4], "O204": [-1.4, -3.43, -6.4], "O133": [-1.37, -0.95, -7.46], "Hf147": [-1.69, -5.27, -5.52], "Hf143": [-4.89, 4.34, -5.29], "O151": [-1.6, 4.84, -7.52], "O221": [-2.34, 2.05, -8.77], "O161": [-4.9, 3.44, -7.14], "Hf215": [-3.13, 3.81, -8.24], "O128": [-1.78, 3.95, -10.09], "O233": [-3.92, 5.09, -9.47]}}, "change of HSE06's formation energy in a cell of twice the area, eV": 0.1, "higher_forms_without_the_electronic_search": {"HSE06": [{"eV_higher": 0.09, "net_spin_moment_mu_B": 1, "new_bonds_angstrom": {"Si13–Hf238": 2.61, "Si16–Hf238": 2.61, "Si30–Hf238": 2.6, "Si31–Hf238": 2.62, "Hf179–O181": 2.48}}], "r²SCAN": [{"eV_higher": 0.62, "net_spin_moment_mu_B": 1, "new_bonds_angstrom": {"Si5–Si8": 2.47, "Si6–Hf238": 3.14, "Si13–Hf169": 3.23, "Si13–Hf238": 2.75, "Si16–Hf238": 2.7, "Si30–Hf238": 2.65, "Si31–O116": 1.66, "O116–Hf238": 1.88, "O123–Hf153": 2.3, "Hf179–O181": 2.2}, "broken_bonds_angstrom": {"Si5–O116": 3.15, "Si8–O116": 3.33, "O116–Hf153": 6.08, "Hf153–O230": 3.09}}]}}], "charges_tried_and_not_held": {"HSE06": {"−2": "an electron lay in the stack's own empty states, wholly or in part"}, "r²SCAN": {"−2": "an electron lay in the stack's own empty states, wholly or in part", "−3": "an electron lay in the stack's own empty states, wholly or in part", "−4": "an electron lay in the stack's own empty states, wholly or in part"}}, "agreement_of_the_functionals": {"formation_energies_of_one_sign": "4 of 4"}, "run_times": ["r²SCAN relaxation in our DFT code, 2 runs (237 atoms): 120 to 483 s each on 16 vCPUs (AMD EPYC, AMD EPYC 9755).", "search of the defect's forms with the learned potential PET-MAD, 2 runs (237 atoms): 358 to 364 s each on 16 vCPUs (AMD EPYC).", "r²SCAN single point with a search for lower states in our DFT code (237 atoms): 243 s on 16 vCPUs (AMD EPYC).", "r²SCAN rough single points on the proposed forms in our DFT code, 3 runs (237 atoms): 121 to 189 s each on 16 vCPUs (AMD EPYC 9755, Intel Xeon 6975P-C).", "r²SCAN relaxation in our DFT code, 39 runs (237 atoms): 12 to 36 s each on one H100.", "relaxations with a learned potential, and not DFT, 8 runs (237 atoms): 3 to 10 s each on one shared H100.", "r²SCAN single point with a search for lower states in our DFT code, 4 runs (237 atoms): 18 to 27 s each on one H100.", "HSE06 relaxation in our DFT code (237 atoms): 712 s on 16 vCPUs (AMD EPYC).", "HSE06 single point with a search for lower states in our DFT code (237 atoms): 1,194 s on 32 vCPUs (AMD EPYC).", "HSE06 relaxation in our DFT code, 11 runs (237 to 474 atoms): 21 to 155 s each on one H100.", "HSE06 single point with a search for lower states in our DFT code, 7 runs (237 atoms): 62 to 83 s each on one H100.", "HISS single point with a search for lower states in our DFT code, 4 runs (237 atoms): 78 to 96 s each on one H100.", "HISS single point with a search for lower states in our DFT code (237 atoms): 1,365 s on 32 vCPUs (AMD EPYC).", "TASK single point with a search for lower states in our DFT code, 4 runs (237 atoms): 16 to 29 s each on one H100.", "TASK single point with a search for lower states in our DFT code (237 atoms): 240 s on 16 vCPUs (AMD EPYC).", "HSE06 relaxation in our DFT code (474 atoms): 61 s on one H200."]}